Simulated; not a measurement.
{"formula": "Rb3MgCd2Cl9", "space_group": "P-3m1", "property": "effective masses", "method": {"name": "r²SCAN+rVV10 without spin–orbit coupling or phonons, as the bare bands' conductivity masses, averaged over each edge's carriers at 300 K", "program": "The DFT code and BoltzTraP2 26.3.1", "known_error": "In our tests against HSE06 with spin–orbit coupling, r²SCAN's mean masses were 8% off for the electrons of 12 semiconductors and 13% off for the holes of nine, which were mostly too light."}, "notes": ["A carrier's mass is the harmonic mean over directions.", "The distance to the next band is the least at one k-point, among the states within 0.1 eV of the edge.", "Spin–orbit coupling splits a degenerate valence top, and can make the holes' density-of-states mass lighter.", "The remaining notes are on the crystal's structure and ground state.", "The gap of a halide in r²SCAN+rVV10 is typically 25 to 35% too narrow, by our tests."], "structure": {"cell": {"a": 7.222, "c": 8.851}, "sites": [["Rb", "1a", 0, 0, 0], ["Rb", "2d", "1/3", "2/3", 0.3315], ["Mg", "1b", 0, 0, 0.5], ["Cd", "2d", "1/3", "2/3", 0.8265], ["Cl", "3e", 0.5, 0, 0], ["Cl", "6i", 0.1624, 0.8376, 0.6613]], "relaxed_in": "r²SCAN+rVV10", "starting_structure": "a calculated one from the Alexandria database"}, "values": {"electron_mass_mₑ": 0.33, "electron_masses_by_direction_mₑ": {"in the ab plane": 0.32, "along c": 0.35}, "electron_density_of_states_mass_mₑ": 0.33, "effective_density_of_conduction_states_at_300_K_per_cm3": 4.7e+18, "conduction_bottom_at": "Γ", "distance_to_the_next_conduction_band_eV": 2.6, "hole_mass_mₑ": 2.8, "hole_masses_by_direction_mₑ": {"in the ab plane": 2.5, "along c": 3.5}, "hole_density_of_states_mass_mₑ": 10, "effective_density_of_valence_states_at_300_K_per_cm3": 8e+20, "valence_top_at": "A", "distance_to_the_next_valence_band_eV": 0.0}, "ground_state": {"method": "r²SCAN+rVV10", "program": "dft", "energy_above_hull_meV_per_atom": 18, "magnetic_order": "none"}, "notes_on_the_results": {"notes": ["Three bands meet at the valence top, to within 5 meV."]}, "run_times": {"this_property": ["r²SCAN+rVV10 single point with band energies, 6 runs (15 atoms, 36 k-points): from 9 s (bands at 24 k-points) to 46 s (bands at 320 k-points) on 16 vCPUs (Intel Xeon), summing to 2.7 min.", "BoltzTraP2, band interpolation and Boltzmann transport (15 atoms, 11 bands, 472 irreducible k-points): 8 s on 4 vCPUs (AMD EPYC).", "Together these used 43 vCPU-minutes."]}}